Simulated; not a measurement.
{"formula": "Pu2Cl2F3", "space_group": "C2/m", "property": "refractive index and optical absorption", "method": {"name": "r²SCAN by independent particles, moved to HSE06's gap, without excitons, local fields, phonons or spin–orbit coupling", "program": "dft", "known_error": "We have no test on magnets, and in our tests on 54 other crystals with direct gaps over 1.2 eV, it missed the refractive index measured below the gap by 3% on average."}, "notes": ["Spin–orbit coupling, which is left out, splits a partly filled f shell, and may change the gap and this spectrum markedly.", "The onsets share the error of HSE06's gap. We have no test on such magnets, and in our tests on four magnetic dioxides of actinides HSE06 missed the measured gap by 0.3 eV on average.", "The remaining notes are on the crystal's structure and ground state.", "A partly filled 5f shell has several states in r²SCAN, and a calculation can end in one that is up to 0.1 eV per atom above the lowest, with another gap and another ranking of the magnetic orders.", "r²SCAN puts the filled 5f levels of plutonium too high and the empty ones too low, so the real gap may be much wider than r²SCAN's, as it was by 1.5 to 2 eV in our tests of three dioxides.", "r²SCAN can choose the wrong magnetic order, or give one to a crystal that really has none."], "caution": "Some of these results are doubtful; see the notes after them.", "values": {"refractive_index_at_long_wavelengths": 2.1, "electronic_permittivity": 4.48, "refractive_index_at_589_nm": 2.0, "refractive_index_at_589_nm_by_polarisation": {"at 54° from c": 2.24, "along b": 1.88, "at 30° from a": 1.89}, "birefringence_at_long_wavelengths": 0.592, "birefringence_at_589_nm": 0.359, "abbe_number": null, "onset_of_direct_absorption_at_1_per_μm_eV": 1.69, "onset_above_band_gap_eV": 0.06, "onset_of_direct_absorption_at_10_per_μm_eV": 1.98, "direct_absorption_at_589_nm_per_μm": 33, "efficiency_of_an_ideal_solar_cell_0.5_μm_thick_by_direct_absorption_percent": 25.1}, "structure": {"cell": {"a": 10.324, "b": 3.914, "c": 7.009, "beta": 114.3}, "sites": [["Pu", "4i", 0.3501, 0, 0.7758], ["Cl", "4i", 0.3622, 0, 0.2074], ["F", "2a", 0, 0, 0], ["F", "4i", 0.1578, 0, 0.431]], "relaxed_in": "r²SCAN", "starting_structure": "a calculated one from the Alexandria database"}, "ground_state": {"method": "r²SCAN", "program": "dft", "energy_above_hull_meV_per_atom": 16, "magnetic_order": "antiferromagnetic"}, "notes_on_the_results": {"notes": ["Every transition is moved up by 1.12 eV, which makes the least direct gap 1.63 eV, as in HSE06. That is also its band gap.", "The transition across r²SCAN's least direct gap is forbidden or nearly so: its Kane energy 2|p|²/m is under 0.01 eV. No transition at that point up to 3.0 eV higher has a mean Kane energy of 1 eV.", "Some polarisation reaches 1 per μm at 1.67 eV, and at 1.86 eV all of them do, a spread of 0.19 eV. The first polarisation lies at 14° from a and the last at 18° from c, 62° apart.", "Up to 9 eV, the mean ε₂, smoothed by 0.1 eV, has peaks of 7.3 at 2.1 eV, 1.7 at 4.6 eV, 1.6 at 5.5 eV and 0.74 at 7.2 eV.", "Light of 589 nm lies above the direct gap, so the index there is the real part of a complex one, which we haven't tested and which can change fast with the wavelength. The mean index doesn't rise from 656 nm to 486, where it is 2.66 and 1.32, so it has no Abbe number.", "The mean indices, the absorption, its onsets and the efficiency are from n and k averaged over the three principal polarisations, whose permittivities are the eigenvalues of the complex tensor. The electronic permittivity is the mean of those eigenvalues in the static limit, and so needn't be the mean index squared. At 589 nm the three polarisations have indices of 1.87, 1.88 and 2.25, and coefficients 4πk/λ of 1.3, 0.56 and 98 per μm. The onsets that are given for single polarisations are for linear ones, which needn't be these. Where the polarisations differ much, a real film or powder can be far from their mean, depending on its grains' size and orientation. Strong transitions at lower photon energies push at least one polarisation's ε₁ near or below zero there. Local fields and those transitions' lifetimes would move and weaken that resonance, so the values at this wavelength are only rough.", "Sunlight (AM1.5G) offers 24.7 mA/cm² above the band gap of 1.63 eV, of which a film 500 nm thick on a mirror, with no reflection at its front, absorbs 20.6. With only the radiative loss of a perfect absorber with that gap, a film's efficiency would be 25.1%. That is as uncertain as the absorption near the edge.", "At photon energies where a polarisation has a negative ε₁ and an ε₂ under 0.05, it reflects light and hardly absorbs it, so its k counts as zero in the absorption, the onsets and the efficiency. Part of the solar current comes from photon energies at which a polarisation has a negative ε₁, and a flat face would reflect over 90% of its light. Leaving those k out would lower the efficiency from 25.1 to 22.0%.", "The shift exceeds the gap that it corrects, so the strength of the absorption near the edge is uncertain. Where that absorption is strong, the index is uncertain too, even at long wavelengths. In a magnet one shift for all transitions is crude, and those within an ion's own shell, which colour many such crystals, are missing. With Pu, spin–orbit coupling could lower the edge by anything from almost nothing to about 1.2 eV, and no value from this spectrum is corrected for that. If p, d or f levels of Pu form a band edge, spin–orbit coupling mixes them, which can brighten a weak or forbidden transition, though not one that parity forbids, and can shrink the spread between polarisations. r²SCAN misplaces the f levels of Pu, so the transitions from or to them are unreliable.", "The remaining notes are on the crystal's structure and ground state.", "The ground state's moments on plutonium are the spins alone, without the orbital moments that spin–orbit coupling brings. The real moments on plutonium, and their order, may be quite different, or they may vanish.", "The ground state's band edges weren't searched for again with spin–orbit coupling, so its gap with that may be too wide."]}, "run_times": {"this_property": ["HSE06 single point with band energies (28 atoms, 18 k-points, bands at 8 k-points, spin-polarised): 33 min on 16 vCPUs (Intel Xeon).", "HSE06 single point with band energies (28 atoms, 18 k-points, bands at 8 k-points, spin-polarised): 38 min on 32 vCPUs (Intel Xeon).", "PBEsol+U single point, with its SCF unconverged (28 atoms, 6 k-points, spin-polarised): 4.3 min on 4 vCPUs (Intel Xeon).", "PBEsol+U single point, 2 runs (28 atoms, 6 k-points, spin-polarised): 3.5 to 6.8 min each on 4 vCPUs (Intel Xeon).", "PBEsol+U search for the lowest filling of the orbitals (28 atoms, 6 k-points, spin-polarised, light settings): 12 min on 16 vCPUs (Intel Xeon).", "r²SCAN single point with independent-particle optics, 2 runs (28 atoms, 96 k-points, spin-polarised): 2.9 min (1 k-point for the optics, 135 empty bands) and 39 min (198 empty bands, k·p interpolation between the k-points) on 16 vCPUs.", "Together these used 45 vCPU-hours."]}}